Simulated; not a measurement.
{"formula": "BaSrLaBiO6", "space_group": "Pc", "property": "lattice thermal conductivity", "of": {"temperature_K": 600}, "method": {"name": "the phonons' Boltzmann equation with three-phonon, four-phonon and isotope scattering, and wave-like tunnelling between branches, on forces from r²SCAN", "program": "The DFT code, phono3py 4.13 and FourPhonon 1.3, with our own scripts for the force constants", "known_error": "In our tests near 300 K, some in PBEsol, crystals that were too anharmonic for this method or had imaginary modes came out at 0.3 to 4 times the measured value."}, "notes": ["The crystal is taken as perfectly ordered, and any mixing of its elements on one kind of site, as in a solid solution, would usually lower the conductivity, and greatly if their masses differ widely.", "An element's sites are numbered in the order in which the structure lists them.", "Wavevectors q are in the reciprocal axes of the conventional cell.", "The vibrations are calculated without spin–orbit coupling, which can shift them with such heavy atoms.", "The remaining notes are on the crystal's structure and ground state.", "The gap in r²SCAN is typically 20 to 30% too narrow, by our tests."], "caution": "Some of these results are doubtful; see the notes after them.", "values": {"conductivity_W_per_m_K": null}, "structure": {"cell": {"a": 6.045, "b": 6.257, "c": 10.532, "beta": 124.62}, "sites": [["Ba", "2a", 0, 0.2166, 0], ["Sr", "2a", 0.2602, 0.2383, 0.7494], ["La", "2a", 0.5291, 0.3094, 0.4981], ["Bi", "2a", 0.7621, 0.2486, 0.2526], ["O", "2a", 0.1256, 0.2111, 0.4774], ["O", "2a", 0.4427, 0.3119, 0.0219], ["O", "2a", 0.5385, 0.0762, 0.3159], ["O", "2a", 0.6251, 0.4918, 0.8207], ["O", "2a", 0.8494, 0.0417, 0.6842], ["O", "2a", 0.9787, 0.456, 0.2049]], "relaxed_in": "r²SCAN", "starting_structure": "a calculated one from the Alexandria database"}, "ground_state": {"method": "r²SCAN", "program": "dft", "energy_above_hull_meV_per_atom": 24, "magnetic_order": "none"}, "notes_on_the_results": {"notes": ["The conductivity isn't settled, since at 600 K the calculated widths of its phonons are on average 12.6% of their frequencies, and we trust this perturbation theory only up to 8%. Without four-phonon scattering, whose calculated rates are unsure once they are so high, the mean width would be 8.3%. The fitted force constants give no imaginary phonon.", "The solution itself came to 0.87 W/(m K), as a mean over directions. That and the figures below may be far off, and count as no values. In our tests, crystals that were too anharmonic mostly came out at 0.4 to 0.9 times their measured conductivities, but CuI at 4 times. The force constants were fitted to the forces in 142 randomly displaced supercells, with Born charges found by perturbation theory with r²SCAN.", "By direction, the solution came to 0.88 W/(m K) along a, 0.88 along b and 0.86 along c.", "The heat capacity is 2.42 MJ/(m³ K). In displacements as large as classical thermal motion's, the cubic forces are 23% of the harmonic ones. The strongest bonds set that figure, which says little of a loosely held atom. Over all the modes, most of which carry little heat, the phonons' widths are on average 12.6% of their frequencies, and would be 8.3% without four-phonon scattering. Four-phonon collisions make 33% of the scattering of those that carry the heat.", "Half of the heat is carried by phonons below 39 cm⁻¹, and nine tenths below 226, in a spectrum that reaches 599. Half is carried by free paths of over 5.2 nm, in modes that hold 0.41% of the heat capacity. Half is carried by phonons that are faster than 2.4 km/s, and half by those that live longer than 1.9 ps. These medians follow whichever modes still carry the heat, so more scattering can raise them.", "By frequency, in steps of 50 cm⁻¹ from zero, the shares of the heat are 60, 17, 9, 4, 2, 1, 2 and 1%, with 5% above 400. By branch, counted from the lowest at each wavevector, the first 6 carry 19, 30, 21, 2, 1 and 1%, and the other 54 together 27%.", "These are the 8 modes with the largest shares of the heat on this mesh of 315 wavevectors, each with its number of equivalent wavevectors, its frequency, speed and lifetime, and their joint share: branch 3 at q = (0, 0, 1/5), ×2, 36 cm⁻¹, 4.5 km/s, 7.6 ps, 6.5%; branch 1 at q = (0, 1/7, 0), ×2, 19 cm⁻¹, 2.4 km/s, 18 ps, 5.0%; branch 2 at q = (0, 0, 1/5), ×2, 21 cm⁻¹, 2.7 km/s, 10 ps, 3.2%; branch 2 at q = (1/9, 1/7, 0), ×4, 26 cm⁻¹, 2.4 km/s, 7.6 ps, 3.2%; branch 3 at q = (1/9, 0, 0), ×2, 34 cm⁻¹, 4.4 km/s, 3.4 ps, 2.8%; branch 3 at q = (0, 1/7, 0), ×2, 38 cm⁻¹, 4.8 km/s, 2.3 ps, 2.6%; branch 2 at q = (0, 1/7, 0), ×2, 22 cm⁻¹, 2.8 km/s, 6.8 ps, 2.6%; branch 3 at q = (0, 1/7, 1/5), ×4, 52 cm⁻¹, 4.0 km/s, 2.0 ps, 2.5%. The modes nearest Γ also stand for the longer waves that the mesh misses, so their shares, and those of the lowest frequencies, depend on the mesh. The four-phonon rates are sampled at random, so the lifetime and share of a mode that is scattered mostly that way can be far off.", "It would be 29% higher without four-phonon scattering, the same with one isotope of each element, and the same by relaxation times, which treat every collision as resisting the flow. Tunnelling between modes gives 61% of it, or 0.54 W/(m K), which is left out of the shares of the heat above. Our own correction for the longest sound waves, which phono3py's mesh samples poorly, gives 7% of the conductivity. In grains of 100 nm, whose walls scatter every phonon, it is 0.84 W/(m K), or 97% as much. That includes 0.54 W/(m K) of tunnelling, which was calculated again with the walls' scattering added to the modes' widths. Of the heat in those grains, tunnelling aside, half is carried below 42 cm⁻¹ and nine tenths below 252, and the lowest three branches carry 66%. With tunnelling, the conductivity within such a grain is 0.86 W/(m K) along a, 0.84 along b and 0.83 along c. Tunnelling isn't calculated again for the mean values without four-phonon scattering and with one isotope of each element, but is held at 0.54 W/(m K).", "By the fitted force constants, the lowest optical mode at Γ is 57 cm⁻¹, with 28% of its kinetic energy on Ba, 24% on Bi, 24% on La and 23% on O (14% on O6); and the lowest mode of the waves that double the cell, at q = (0, 0, 1/2), is 40 cm⁻¹, with 24% of its kinetic energy on Ba, 23% on Bi, 20% on O, 19% on La and 12% on Sr. Under 40 cm⁻¹ the fit can be off by tens of cm⁻¹, and can hide a weak instability. A mode can be low because its atoms are heavy, so these shares needn't show which atom is held most loosely.", "At 600 K its phonons are strongly damped. Heat then also shifts their frequencies, which is left out, and can change the value by a third or more.", "A separate calculation of its harmonic spectrum, by frozen waves, found no imaginary mode at its own wavevectors.", "The remaining notes are on the crystal's structure and ground state.", "Another structure of this formula, one from the Materials Project in space group P-1, lies 13 meV per atom below the crystal."]}, "run_times": {"this_property": ["Drawing of randomly displaced supercells: 4 s on 4 vCPUs (AMD EPYC).", "r²SCAN single point, 98 runs: from 6 s (80 atoms, 4 k-points) to 45 s (100 atoms, 4 k-points) on 16 vCPUs, summing to 32 min.", "r²SCAN single point, 48 runs: from 25 s (60 atoms, 4 k-points) to 46 s (80 atoms, 2 k-points) on 4 vCPUs (Intel Xeon), summing to 28 min.", "r²SCAN DFPT permittivity and Born charges with their ground state (20 atoms, 54 k-points, further k-points of its own for the field's response): 40 s on 16 vCPUs (Intel Xeon).", "phono3py and FourPhonon, phonon Boltzmann transport with three-phonon scattering and randomly sampled four-phonon processes, after a fit of force constants to given forces (20 atoms, 315 three-phonon q-points): 12 min on 16 vCPUs (AMD EPYC).", "Together these used 14 vCPU-hours."]}}